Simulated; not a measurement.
{"formula": "MnPd4Ag3", "space_group": "I4/mmm", "property": "orbital make-up of the electronic states", "method": {"name": "r²SCAN, with Löwdin's projections of the states", "program": "our DFT code", "known_error": "In our tests on 61 crystals, our DFT code and VASP agreed within 0.05 eV on a centre and 1 point on a share nine times in ten, but another choice of orbitals often changes a share by 10 to 60% of itself, and typically moves a centre by 0.1 eV, or by 0.3 for an early metal's d and 0.7 for a metal's p."}, "notes": ["Our DFT code projects the states on free atoms' orbitals, made orthogonal by Löwdin's method, and our own script averages over energy, so counts and shares are approximate.", "A shell's centre is the mean energy of the middle 80% of its filled states, over all its element's atoms, and its marks are the means around their 10% and 90% points. Its count includes its share of the bonds, so a formally empty shell has one too.", "Energies are from the Fermi level, and states are counted down to −12 eV. A shell may have gaps between its marks, so its centre is a mean and needn't be a level. Weight in a distant band can pull a mark far out, and the centre too.", "Densities of states are of both spins, and are converged to about 5%, except beside narrow peaks and in dips. Those at the Fermi level are averaged over about 0.1 eV, so beside a steep edge they take in its tail.", "The remaining notes are on the crystal's structure and ground state.", "r²SCAN can give a metal moments that are too large, or that the real one lacks, and can choose the wrong order."], "caution": "Some of these results are doubtful; see the notes after them.", "structure": {"cell": {"a": 4.093, "c": 15.056}, "sites": [["Mn", "2a", 0, 0, 0], ["Pd", "8g", 0, 0.5, 0.1208], ["Ag", "2b", 0, 0, 0.5], ["Ag", "4e", 0, 0, 0.2503]], "relaxed_in": "r²SCAN", "starting_structure": "a calculated one from the Alexandria database"}, "values": {"filled_shells": {"Mn 3d": {"electrons_per_atom": 5.4, "centre_eV": -3.02, "lower_mark_eV": -4.6, "upper_mark_eV": -1.3}, "Pd 4d": {"electrons_per_atom": 9.5, "centre_eV": -2.21, "lower_mark_eV": -4.6, "upper_mark_eV": -0.8}, "Ag 4d": {"electrons_per_atom": 9.8, "centre_eV": -4.41, "lower_mark_eV": -5.4, "upper_mark_eV": -2.2}}, "states_at_the_fermi_level_per_eV_per_atom": 0.32, "mean_states_per_eV_per_atom_in_ranges_from_the_fermi_level": {"−1.5 to 0 eV": 1.28, "−0.3 to 0 eV": 0.39, "0 to 0.3 eV": 0.23, "0 to 1.5 eV": 0.28}, "shares_at_the_fermi_level_percent": {"Pd 4d": 46, "Ag 4d": 6, "Mn 3d": 5, "the rest": 43}, "states_at_the_fermi_level_per_eV_per_atom_of_its_element": {"Mn 3d": 0.12, "Pd 4d": 0.29, "Ag 4d": 0.054}}, "ground_state": {"method": "r²SCAN", "program": "our DFT code", "energy_above_hull_meV_per_atom": 29, "magnetic_order": "ferromagnetic"}, "notes_on_the_results": {"notes": ["Within 1.5 eV of the Fermi level the density of states, per eV and atom and averaged over about 0.1 eV, is highest (2.06) at −0.85 eV. Within 1.5 eV of the Fermi level it is lowest (0.22) at +0.25 eV.", "The rest of the states lies in shells that aren't named, such as most elements' outer s, or in no orbital, as between the atoms. At the Fermi level it is so large that the named shells are a poor description. Most metals' empty p shells aren't projected on, so their neighbours' counts and shares take in part of that weight."]}, "run_times": {"this_property": ["Our DFT code, r²SCAN single point with density of states (8 atoms, 9×9×9 k-mesh, 17×17×17 k-mesh for the density of states, spin-polarised): 60 s on 16 vCPUs (AMD EPYC)."]}}